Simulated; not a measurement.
{"formula": "Ba2Zn4In3Ga", "space_group": "P-4m2", "property": "Bader charges", "method": {"name": "r²SCAN, with Bader's analysis of the density", "program": "our DFT code", "known_error": "In our tests on over 100 crystals, our DFT code's and VASP's mean charges of an element differed by 0.01 e in the median, and by about 0.3 e at most, in perchlorates, where our DFT code's match a calculation with all the electrons."}, "notes": ["Sites are numbered by element in the order of the structure's list, and are given only where an element's atoms differ by 0.05 e or more.", "A Bader charge is not an oxidation state: in a salt it's usually smaller, and in an alloy it also counts how the atoms share the space.", "Our own script averages the atoms' charges, and gives any maximum of the density on a bond between two like atoms of a non-metal or metalloid to those atoms.", "Electrons between the atoms, as in an electride, count as an atom's unless the density has a maximum there."], "values": {"mean_charges_e": {"Ba": 1.22, "Zn": -0.29, "In": -0.32, "Ga": -0.33}, "charges_of_unlike_sites_e": {"Zn1": -0.23, "Zn2": -0.23, "Zn3": -0.36, "In1": -0.17, "In2": -0.39}, "mean_basin_volumes_Å3": {"Ba": 27.6, "Zn": 21.2, "In": 27.6, "Ga": 24.2}}, "structure": {"cell": {"a": 4.65, "c": 11.437}, "sites": [["Ba", "2g", 0, 0.5, 0.2505], ["Zn", "1a", 0, 0, 0], ["Zn", "1b", 0.5, 0.5, 0], ["Zn", "2g", 0, 0.5, 0.6291], ["In", "1c", 0.5, 0.5, 0.5], ["In", "2g", 0, 0.5, 0.8717], ["Ga", "1d", 0, 0, 0.5]], "relaxed_in": "r²SCAN", "starting_structure": "a calculated one from the Alexandria database"}, "ground_state": {"method": "r²SCAN", "program": "our DFT code", "energy_above_hull_meV_per_atom": 72, "magnetic_order": "none"}, "run_times": {"this_property": ["Our DFT code, r²SCAN single point with Bader charges (10 atoms, 384 k-points): 45 s on 4 vCPUs (AMD EPYC)."]}}